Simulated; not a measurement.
{"formula": "La2Pt4Ga3Sn", "space_group": "P-4m2", "property": "electric field gradients and quadrupole couplings", "method": {"name": "r²SCAN", "program": "dft", "known_error": "These runs use's own PAW data, which differ from the ground state's."}, "notes": ["The gradients are for atoms at rest. Vzz is the tensor's principal value of largest size. A coupling is the size of eQVzz/h, for the isotope's tabulated quadrupole moment Q (Stone, IAEA, INDC(NDS)-0833, 2021). A site's number counts its element's sites in the structure's order.", "Spin–orbit coupling is left out, which can move the gradients at and beside Pt and Sn. In our tests it moved some heavy elements' by next to nothing, and Bi's in Bi₂Se₃ by over half."], "caution": "Some of these results are doubtful; see the notes after them.", "structure": {"cell": {"a": 4.434, "c": 10.333}, "sites": [["La", "2g", 0, 0.5, 0.2446], ["Pt", "1a", 0, 0, 0], ["Pt", "1b", 0.5, 0.5, 0], ["Pt", "2g", 0, 0.5, 0.6395], ["Ga", "1c", 0.5, 0.5, 0.5], ["Ga", "2g", 0, 0.5, 0.8791], ["Sn", "1d", 0, 0, 0.5]], "relaxed_in": "r²SCAN", "starting_structure": "a calculated one from the Alexandria database"}, "values": {"sites": {"La": {"Vzz_1e21_V_per_m2": 5.91, "asymmetry": 0.09, "isotope": "139La", "quadrupole_coupling_size_MHz": 29.5, "highest_NQR_line_MHz": 6.31}, "Pt1": {"Vzz_1e21_V_per_m2": 13.4, "asymmetry": 0.0, "Vzz_axis": "along c"}, "Pt2": {"Vzz_1e21_V_per_m2": 13.7, "asymmetry": 0.0, "Vzz_axis": "along c"}, "Pt3": {"Vzz_1e21_V_per_m2": 8.47, "asymmetry": 0.14, "Vzz_axis": "at right angles to c"}, "Ga1": {"Vzz_1e21_V_per_m2": -3.95, "asymmetry": 0.0, "isotope": "69Ga", "quadrupole_coupling_size_MHz": 16.3, "highest_NQR_line_MHz": 8.17}, "Ga2": {"Vzz_1e21_V_per_m2": -3.77, "asymmetry": 0.06, "isotope": "69Ga", "quadrupole_coupling_size_MHz": 15.6, "highest_NQR_line_MHz": 7.8}, "Sn": {"Vzz_1e21_V_per_m2": -8.54, "asymmetry": 0.0}}}, "ground_state": {"method": "r²SCAN", "program": "dft", "energy_above_hull_meV_per_atom": 5, "magnetic_order": "none"}, "notes_on_the_results": {"notes": ["By Löwdin's projections in the DFT code, Pt1's d orbitals hold 9.03 electrons, and dxy + dx²−y² − (dxz + dyz)/2 − dz² is −0.05, with z along the axis of Vzz; Pt2's d orbitals hold 9.03 electrons, and dxy + dx²−y² − (dxz + dyz)/2 − dz² is −0.04, with z along the axis of Vzz; Pt3's d orbitals hold 9.01 electrons, and dxy + dx²−y² − (dxz + dyz)/2 − dz² is +0.01, with z along the axis of Vzz. These counts move charge from anions to cations, so they compare only between sites with like neighbours, and to about 0.03 electron. A positive imbalance makes Vzz more positive, but uneven p orbitals, which aren't counted, often outweigh it.", "The gradient at Pt1, Pt2 and Pt3 is what is left of large parts that cancel.", "At La, Ga1, Ga2 and Sn, a coarser mesh of k-points may change the gradient by up to a quarter, or by 0.04 × 10²¹ V/m² where it is small.", "We haven't compared a gradient at Pt1, Pt2 and Pt3 with measurement, so the known error doesn't cover it."]}, "run_times": {"this_property": ["r²SCAN single point with electric field gradients (10 atoms, 1,960 k-points): 1.8 min on 4 vCPUs (Intel Xeon).", "r²SCAN single point with electric field gradients on a coarser k-mesh as a check (10 atoms, 968 k-points): 98 s on 4 vCPUs (Intel Xeon).", "r²SCAN single point (10 atoms, 432 k-points): 44 s on 4 vCPUs (AMD EPYC).", "Together these used 17 vCPU-minutes."]}}